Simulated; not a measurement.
{"formula": "Lu2V2O7", "space_group": "Fd-3m", "property": "orbital make-up of the electronic states", "method": {"name": "r²SCAN+U (U = 1 eV on V), with Löwdin's projections of the states", "program": "our DFT code", "known_error": "In our tests on eleven compounds of Cr to Ni, VASP's U, which acts on other orbitals than our DFT code's, gave the d states 1 to 9 points more of the valence edge, in one made the lowest empty state another band's, and moved the d states' centre up by up to 0.4 eV and the anion's p down by up to 0.6 in the five where those were compared, while another choice of orbitals often changes a share by 10 to 60% of itself."}, "notes": ["Our DFT code projects the states on free atoms' orbitals, made orthogonal by Löwdin's method, and our own script averages over energy, so counts and shares are approximate.", "A shell's centre is the mean energy of the middle 80% of its filled states, over all its element's atoms, and its marks are the means around their 10% and 90% points. Its count includes its share of the bonds, so a formally empty shell has one too.", "What a shell has below the lowest energy that is counted, as in the 2s bands of N, O and F, is left out, so its count can be short.", "Energies are from the valence-band top, and states are counted down to −12 eV. A shell may have gaps between its marks, so its centre is a mean and needn't be a level. Weight in a distant band can pull a mark far out, and the centre too.", "The U lowers the filled states of the shell that it acts on and raises the empty ones, so these figures depend on its size.", "The shares of the highest filled and the lowest empty state are means over any states that are degenerate with them. Those within 0.3 eV can differ, since a flatter band nearby can outweigh that state.", "The rest of the states lies in shells that aren't named, such as most elements' outer s, or in no orbital, as between the atoms. Most metals' empty p shells aren't projected on, so their neighbours' counts and shares take in part of that weight.", "The d shell of Lu is wide enough to take in part of the neighbours' states, so its weight in the filled states can be too high.", "r²SCAN puts Lu's filled 4f levels too high, so their centre is too shallow.", "These states are calculated without spin–orbit coupling, which would split Lu 4f.", "The remaining notes are on the crystal's structure and ground state.", "r²SCAN+U can choose the wrong magnetic order, or give one to a crystal that really has none.", "A U can give moments to a compound with one d electron that really has none, as it does the metal SrVO₃, and VO₂, whose ions really pair."], "caution": "The crystal's structure or ground state is in some doubt; see the notes after the results.", "values": {"filled_shells": {"Lu 5d": {"electrons_per_atom": 1.1, "centre_eV": -4.29, "lower_mark_eV": -5.7, "upper_mark_eV": -2.2}, "Lu 4f": {"electrons_per_atom": 14.0, "centre_eV": -3.15, "lower_mark_eV": -3.6, "upper_mark_eV": -2.6}, "V 3d": {"electrons_per_atom": 2.9, "centre_eV": -3.45, "lower_mark_eV": -5.7, "upper_mark_eV": -0.1}, "O 2p": {"electrons_per_atom": 4.9, "centre_eV": -3.61, "lower_mark_eV": -5.6, "upper_mark_eV": -1.7}}, "shares_within_0.3_eV_of_the_valence_band_top_percent": {"V 3d": 70, "O 2p": 25, "Lu 5d": 1, "the rest": 3}, "shares_within_0.3_eV_of_the_conduction_band_bottom_percent": {"V 3d": 90, "O 2p": 8, "the rest": 2}, "shares_of_the_highest_filled_state_percent": {"V 3d": 64, "O 2p": 32, "Lu 5d": 1, "the rest": 3}, "shares_of_the_lowest_empty_state_percent": {"V 3d": 96, "O 2p": 1, "the rest": 2}, "other_spins_edge_below_the_valence_band_top_eV": 1.12, "other_spins_edge_above_the_conduction_band_bottom_eV": 1.0, "top_and_bottom_have_opposite_spins": false}, "structure": {"origin_choice": 2, "cell": {"a": 9.905}, "sites": [["Lu", "16c", 0, 0, 0], ["V", "16d", 0.5, 0.5, 0.5], ["O", "8a", 0.125, 0.125, 0.125], ["O", "48f", 0.4178, 0.125, 0.125]], "relaxed_in": "r²SCAN+U (U = 1 eV on V)", "starting_structure": "a calculated one from the Materials Project"}, "ground_state": {"method": "r²SCAN+U", "program": "our DFT code", "energy_above_hull_meV_per_atom": 35, "magnetic_order": "ferromagnetic"}, "notes_on_the_results": {"notes": ["The remaining notes are on the crystal's structure and ground state.", "The electrons with a U may settle in several states, and this is the lowest that a search found in this cell."]}, "run_times": {"this_property": ["Our DFT code, r²SCAN+U single point with density of states (22 atoms, 5×5×5 k-mesh, 10×10×10 k-mesh for the density of states, spin-polarised): 52 s on 16 vCPUs (AMD EPYC)."]}}